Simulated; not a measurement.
{"formula": "CuHgCr4S8", "space_group": "F-43m", "property": "relaxed structure and formation energy", "method": {"name": "r²SCAN", "program": "dft", "known_error": "On magnetic metals in our tests, it missed measured formation enthalpies by 0.08 eV per atom and volumes by 2% on average. Its competing phases and elements may have used any of our builds. Put on one zero, their energies agreed within 0.13 meV per atom in nine of ten, but about one magnetic run in fifty ended in another state."}, "notes": ["A learned potential took the relaxation's first steps, and DFT finished it. No distortion of lower symmetry was looked for, except any that an order of spins or orbitals brings, so the crystal may be unstable against one.", "The values with spin–orbit coupling rest on a further run, with no atom moved and the spins started along c. All the others leave it out.", "The hull is built from a list of measured and predicted phases of these elements, in the same method. Most of those were relaxed by a learned potential and then loosely by DFT, which in a few left the potential's cell as it was.", "In our tests the cohesive energies of 22 transition metals missed by 0.4 eV per atom on average, and a compound carries its elements' errors in proportion.", "The states at the Fermi level are averaged over about 0.1 eV.", "A label such as S1 counts that element's sites, in the structure's order.", "Our list of phases has no other structure of this formula, so none was compared.", "Without a U, r²SCAN can turn an insulating sulfide or selenide with moments into a metal, as r²SCAN did GaV₄S₈ in our tests, though most such metals had no gap in HSE06 either.", "r²SCAN can give a metal moments that are too large, or that the real one lacks, and can choose the wrong order."], "structure": {"cell": {"a": 10.077}, "sites": [["Cu", "4a", 0, 0, 0], ["Hg", "4c", 0.25, 0.25, 0.25], ["Cr", "16e", 0.6273, 0.6273, 0.6273], ["S", "16e", 0.3908, 0.3908, 0.3908], ["S", "16e", 0.8671, 0.8671, 0.8671]], "relaxed_in": "r²SCAN", "before_relaxation": {"source": "a calculated one, made by putting other elements into a structure from the Materials Project or the Crystallography Open Database and relaxing it with the learned potential PET-OMat", "space_group": "F-43m", "cell": {"a": 10.1}, "sites": [["Cu", "4a", 0, 0, 0], ["Hg", "4c", 0.25, 0.25, 0.25], ["Cr", "16e", 0.6279, 0.6279, 0.6279], ["S", "16e", 0.3921, 0.3921, 0.3921], ["S", "16e", 0.8662, 0.8662, 0.8662]]}}, "values": {"formation_energy_eV_per_atom": -0.85, "energy_above_hull_meV_per_atom": 22, "cohesive_energy_eV_per_atom": 3.85, "band_gap_eV": 0.0, "states_at_fermi_level_per_eV_per_atom": 0.38, "unenhanced_sommerfeld_coefficient_mJ_per_K2_per_mol_of_atoms": 0.9, "density_g_per_cm3": 4.73, "volume_Å3_per_atom": 18.27, "magnetic_order": "ferromagnetic", "kind_of_order_is_decided_in_this_method": true, "net_moment_μB_per_formula_unit": 11.01, "formation_energy_with_spin_orbit_eV_per_atom": -0.855, "band_gap_with_spin_orbit_eV": 0.0, "states_at_fermi_level_with_spin_orbit_per_eV_per_atom": 0.38, "dimensions_of_bonding": 3, "is_polar": false, "nearest_neighbours_Å": {"Cu–S": 2.32, "Cr–S": 2.4, "Hg–S": 2.46}, "neighbours": {"Cu": "4 S at 2.32 Å [CuS₄ tetrahedron]", "Hg": "4 S at 2.46 Å [HgS₄ tetrahedron]", "Cr": "6 S (3 at 2.40 and 3 at 2.42 Å) [CrS₆ octahedron, angles 81 to 96°]", "S1": "3 Cr at 2.40 Å and 1 Hg at 2.46 Å", "S2": "1 Cu at 2.32 Å and 3 Cr at 2.42 Å"}, "shortest_distances_of_other_pairs_Å": {"Cr–Cr": 3.5}, "lowest_mixture_of_other_formulas": [{"formula": "CuCr2S4", "space_group": "Fd-3m", "share_of_atoms": 0.5, "formation_energy_eV_per_atom": -0.89, "structure_is_from": "the Materials Project"}, {"formula": "HgCr2S4", "space_group": "Fd-3m", "share_of_atoms": 0.5, "formation_energy_eV_per_atom": -0.853, "structure_is_from": "the Materials Project"}], "energy_above_that_mixture_meV_per_atom": 22}, "notes_on_the_results": {"notes": ["Through its 4 S, Cu shares corners with 12 Cr. Through its 4 S, Hg shares corners with 12 Cr. Through its 6 S, Cr shares edges with 6 Cr, and corners with 3 Cu and 3 Hg.", "The formation energy is relative to fcc Cu, solid Hg, antiferromagnetic bcc Cr and orthorhombic S₈.", "Its Fermi level lies about 0.2 eV below a gap of about 0.4 eV, with 1 hole between them for every 14 atoms."]}, "run_times": {"relaxation_and_ground_state": ["The learned potential PET-OMat, first guess at the structure, which DFT may not use (14 atoms): 7 s on 4 vCPUs (AMD EPYC).", "r²SCAN single point, 10 runs: from 6 s (14 atoms, 5×5×5 k-mesh, light settings) to 2.2 min (28 atoms, 64 k-points, spin-polarised, light settings) on 4 vCPUs, summing to 6.2 min.", "r²SCAN single point, 2 runs (spin-polarised): 3 s (14 atoms, 8×8×8 k-mesh) and 4 s (28 atoms, 256 k-points) on one H100 GPU.", "r²SCAN relaxation (14 atoms, 6×6×6 k-mesh, spin-polarised, 5 steps): 26 s on 4 vCPUs (Intel Xeon 6975P-C).", "r²SCAN relaxation (28 atoms, 108 k-points, spin-polarised, 5 steps): 27 s on 16 vCPUs (AMD EPYC).", "r²SCAN single point with band energies, 2 runs (14 atoms, 8×8×8 k-mesh, spin-polarised): 67 s (bands at 2 k-points) and 78 s (bands at 47 k-points) on 4 vCPUs (Intel Xeon).", "r²SCAN single point with density of states (14 atoms, 4×4×4 k-mesh, 8×8×8 k-mesh for the density of states, spin-polarised): 3 s on one H100 GPU.", "r²SCAN+SOC single point with density of states (14 atoms, 4×4×4 k-mesh, 8×8×8 k-mesh for the density of states): 15 s on one H100 GPU.", "Together these used 44 vCPU-minutes and 25 s of an H100."]}}